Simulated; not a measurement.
{"formula": "Ca5CuZn4", "space_group": "P4/mmm", "property": "optical response and colour of a metal", "method": {"name": "r²SCAN", "program": "dft", "known_error": "In our tests on 21 metals, its reflectance near 633 nm missed the measured one by 4 percentage points in the median, but by 19 to 28 in copper, TiN and AuAl₂, and in an earlier test by 38 in VN."}, "notes": ["The spectrum is that of independent particles, without local fields or spin–orbit coupling. The free electrons' damping isn't calculated, but taken as 0.1 eV. The transitions between bands are smeared by 0.1 eV, and their lifetimes, which would smooth peaks and dips, are left out.", "A reflectance is a flat surface's at normal incidence, and the colour is that of its mirror reflection in daylight. They and ε are means over polarisations. The film is free-standing and has that mean ε, and the sunlight is AM1.5G. The sphere is far smaller than the wavelength, and a value for a range is a mean over photon energy. The dip is the lowest clear local minimum from 390 to 750 nm, and its place is only rough.", "The lowest plasmon is taken as the first energy at which ε₁ rises through zero with an ε₂ under 2, or under 5 if that zero is sharp. The strongest peak of energy loss can lie far higher. Over 8 eV ε₁ often grazes zero, so the plasmon can be many eV wide, and another zero could have counted. Its energy hasn't been tested against measurement."], "values": {"unscreened_plasma_energy_of_free_electrons_eV": 5.77, "least_unscreened_plasma_energy_over_polarisations_eV": 5.49, "polarisation_of_plasmon_and_onset": "none, as they are those of the mean ε", "lowest_plasmon_eV": 9.73, "interband_onset_eV": null, "reflectance_percent": {"450 nm": 52, "550 nm": 48, "633 nm": 50, "650 nm": 56}, "permittivity_at_633_nm": {"ε1": -3.3, "ε2": 5.6}, "dip_in_reflectance": {"wavelength_nm": 600, "reflectance_percent": 44}, "interband_ε2": {"0.5 eV": 48, "0.75 eV": 15, "1 eV": 6.9, "1.25 eV": 4.7, "1.5 eV": 4.1, "2 eV": 5.7, "3 eV": 6.4, "5 eV": 3.9}, "plasmonic_quality_−ε1/ε2_at_633_nm": 0.6, "colour_CIELAB": {"L*": 75, "a*": 1, "b*": -4, "C*": 5}, "sunlight_absorbed_by_an_opaque_piece_percent": 29, "daylight_through_a_10_nm_film_percent": 45, "width_of_hyperbolic_range_eV": 0.0, "absorption_of_a_small_sphere_in_water_um2_per_um3": {"400 to 700 nm": 35, "700 to 1350 nm": 5.4}, "mean_interband_ε2_from_800_to_2500_nm": 12}, "structure": {"cell": {"a": 3.628, "c": 18.171}, "sites": [["Ca", "1a", 0, 0, 0], ["Ca", "2g", 0, 0, 0.202], ["Ca", "2g", 0, 0, 0.4043], ["Cu", "1d", 0.5, 0.5, 0.5], ["Zn", "2h", 0.5, 0.5, 0.101], ["Zn", "2h", 0.5, 0.5, 0.3025]], "relaxed_in": "r²SCAN", "starting_structure": "a calculated one from the Alexandria database"}, "ground_state": {"method": "r²SCAN", "program": "dft", "energy_above_hull_meV_per_atom": 48, "magnetic_order": "none"}, "notes_on_the_results": {"notes": ["The free electrons' plasma energy is 5.77 eV (5.9 across c and 5.5 along c). With the transitions between bands, the lowest plasmon lies at 9.73 eV, where the mean ε₁ rises through zero and ε₂, with the free electrons' part, is 0.77.", "Up to 8 eV, the mean ε₂ of the transitions between bands has local peaks of 8.8 at 2.4 eV, 5.2 at 4.7 eV and 2.6 at 7.6 eV. It is already over 1 at 0.3 eV, the lowest energy that is looked at, so no onset is given. A clear window, in which it stays under 1 just above the plasmon, is looked for only where the plasmon lies under 5 eV.", "At 633 nm, depending on the polarisation, it reflects 49% across c and 52% along c, a contrast of 3 points.", "Between 0.5 and 5 eV, a small sphere of it in water absorbs with its most prominent peak at 1.91 eV, where its cross-section for each volume is 40 μm² per μm³ and ε is −4.2 + 4.8i. By 5 eV that cross-section has risen further, to 133. The sphere's plasmon needs ε₁ near −3.5 and a small ε₂."]}, "run_times": {"this_property": ["r²SCAN single point with independent-particle optics (10 atoms, 288 k-points, 155 bands, k·p interpolation between the k-points): 1.8 min on 4 vCPUs (AMD EPYC)."]}}